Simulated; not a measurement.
{"formula": "Ge", "space_group": "Fd-3m", "property": "a dopant's or impurity's charge states, levels and formation energy", "of": {"defect": "Ce on Ge's site"}, "series": ["Guests on Ge's site in Ge (Fd-3m)", "Ce on Ge's site in different crystals"], "results": {"r²SCAN": {"method": {"name": "r²SCAN supercell at one k-point, searched from several starting structures in PBEsol, corrected for its size, and set against HSE06's band edges, with the energies of the states that are stable or nearly so from a larger supercell of 128 atoms at four k-points", "program": "VASP 6.6.1 for the supercells and the alignment of the band edges, and our DFT code for the host's permittivities, gap in HSE06 and competing phases, with our own scripts for the search, the relaxations and the size correction", "known_error": "Levels of a 4f shell weren't checked against measurement. In r²SCAN, Eu's lay 1.1 and 2.9 eV nearer the valence band, in two crystals, than an empirical model of spectra puts them. For impurities of all sorts it missed our pass mark in Ge, since it lacked over a fifth of the levels and it often mistook the change from one guest to another: 29 levels were 24% of the gap off on average, and mostly too high. The tests of the method as it's run here weren't blind: the calculation, and our rules for which values count, were refined after results on those cases had been seen, though nothing was fitted to them. Formation energies were checked only for 8 interstitial 3d metals in Si, and were 0.43 eV (16%) from measured ones on average, and mostly too low.", "formation_energies": "They are VASP's, all lowered by 0.08 eV, which is our DFT code's difference from it on single points at a charge of −1, each with its own elements. That is because VASP's PAW files here are lighter."}, "values": {"host_band_gap_in_HSE06_eV": 0.76, "stable_charges": [1, -1], "further_charges_may_be_stable": true, "transition_levels": [{"charges": "+1/-1", "above_valence_band_eV": 0.17, "below_conduction_band_eV": 0.59}], "formation_energy_with_fermi_level_at_valence_band_top_eV": {"+2": 2.22, "+1": 1.45, "0": 1.66, "-1": 1.79}, "formation_energy_with_fermi_level_in_mid_gap_eV": 1.41, "growth_for_these_energies": {"chemical_potentials_from_elements_at_0_K_eV": {"Ce": 0.0, "Ge": 0.0}}, "unpaired_electrons": {"+1": 1, "-1": 1}}, "bader_charges": {"method": "Bader's partition of r²SCAN's density in our DFT code, on VASP's structures and spins, in units of e. They are usually much smaller than formal charges.", "by_the_cell's_charge": {"+1": {"guest": 1.46, "atom_that_it_replaces": 0.0, "nearest_neighbours": [{"element": "Ge", "count": 6, "mean_charge": -0.17, "in_the_perfect_crystal": 0.0}]}, "−1": {"guest": 1.47, "atom_that_it_replaces": 0.0, "nearest_neighbours": [{"element": "Ge", "count": 7, "mean_charge": -0.22, "in_the_perfect_crystal": 0.0}]}}}, "second_code": {"method": "Our DFT code repeated the stable states in r²SCAN as single points on VASP's structures and spins, with its own PAW files and its own energies of the elements. It then searched each for a lower electronic state, with the spin free and the atoms held. The structures, the band edges, any change in a larger supercell and any hydrogen-like estimate are taken from the first calculation, so those aren't checked.", "levels_above_valence_band": {"(+1/−1)": {"VASP_eV": 0.17, "dft_eV": 0.16, "difference_as_percent_of_the_gap": -1.4}}, "formation_energy_from_the_elements_in_mid_gap": {"VASP_eV": 1.48, "dft_eV": 1.41, "difference_as_percent": -5.3}, "search_by_charge": {"+1": "It found no state more than 0.05 eV lower.", "−1": "It found no state more than 0.05 eV lower."}}}, "HSE06": {"method": {"name": "HSE06 supercell at one k-point, with the atoms relaxed from where r²SCAN left them after a search in PBEsol, and corrected for its size, with r²SCAN's changes of energy in a larger supercell of 128 atoms at four k-points", "program": "Our DFT code, after the semilocal runs in VASP 6.6.1, with our own scripts for the search, the relaxations and the size correction", "known_error": "Levels of a 4f shell weren't checked against measurement. In r²SCAN, Eu's lay 1.1 and 2.9 eV nearer the valence band, in two crystals, than an empirical model of spectra puts them. For impurities of all sorts it missed our pass mark in Ge, since it lacked over a fifth of the levels and it often mistook the change from one guest to another: 30 levels were 24% of the gap off on average, and mostly too high. The tests of the method as it's run here weren't blind: the calculation, and our rules for which values count, were refined after results on those cases had been seen, though nothing was fitted to them."}, "values": {"host_band_gap_eV": 0.76, "stable_charges": [1, 0, -1], "further_charges_may_be_stable": true, "transition_levels": [{"charges": "+1/0", "above_valence_band_eV": 0.07, "below_conduction_band_eV": 0.69}, {"charges": "0/-1", "above_valence_band_eV": 0.25, "below_conduction_band_eV": 0.51}], "capture_of_a_carrier": {"charge_before": 0, "captures": "electron", "zero_phonon_line_eV": 0.51, "relaxation_energy_eV": 0.27, "mean_phonon_energy_meV": 15, "huang_rhys_factor": 17.9, "classical_barrier_to_nonradiative_capture_eV": 0.05, "emission_peak_if_radiative_eV": null, "emission_width_at_300_K_eV": null}}}, "DD-RSH-CAM": {"method": {"name": "DD-RSH-CAM supercell at one k-point, with the atoms relaxed from where r²SCAN left them after a search in PBEsol, and corrected for its size, with r²SCAN's changes of energy in a larger supercell of 128 atoms at four k-points", "program": "Our DFT code, after the semilocal runs in VASP 6.6.1, with our own scripts for the search, the relaxations and the size correction", "known_error": "Levels of a 4f shell weren't checked against measurement. In r²SCAN, Eu's lay 1.1 and 2.9 eV nearer the valence band, in two crystals, than an empirical model of spectra puts them. For impurities of all sorts it missed our pass mark in Ge, since it lacked over a fifth of the levels and it often mistook the change from one guest to another: 30 levels were 23% of the gap off on average, and mostly too high. The tests of the method as it's run here weren't blind: the calculation, and our rules for which values count, were refined after results on those cases had been seen, though nothing was fitted to them."}, "values": {"host_band_gap_eV": 0.71, "stable_charges": [1, 0, -1], "further_charges_may_be_stable": true, "transition_levels": [{"charges": "+1/0", "above_valence_band_eV": 0.02, "below_conduction_band_eV": 0.69}, {"charges": "0/-1", "above_valence_band_eV": 0.21, "below_conduction_band_eV": 0.5}], "capture_of_a_carrier": {"charge_before": 0, "captures": "electron", "zero_phonon_line_eV": 0.5, "relaxation_energy_eV": 0.25, "mean_phonon_energy_meV": 15, "huang_rhys_factor": 16.2, "classical_barrier_to_nonradiative_capture_eV": 0.06, "emission_peak_if_radiative_eV": null, "emission_width_at_300_K_eV": null}}}}, "formation_energy_from_the_elements_in_mid_gap": {"about": "The guest comes from its element at 0 K, and any atom that it replaces returns to its own, so no compound limits their chemical potentials. The Fermi level is in the middle of HSE06's gap, and each method has its own lowest charge there. The elements have r²SCAN's structures and magnetic orders in each method, but for weak moments and moves worth under 0.05 eV, and any change that r²SCAN found in a larger supercell is added in each. Unless it's noted otherwise, the r²SCAN and rev-vdW-DF2 values are VASP's, shifted by our DFT code's difference from it on single points in r²SCAN. The HSE06 value comes from the same code and supercells as its levels, with no dispersion forces. The rev-vdW-DF2 value comes from single points in VASP on r²SCAN's structures and spins, at each charge within 0.5 eV of the lowest in r²SCAN. HSE06's and rev-vdW-DF2's formation energies haven't been checked against measurements. HSE06's value rests on elemental Ce, and a hybrid is poorly suited to a metal with partly filled d bands.", "r²SCAN": {"program": "VASP, shifted towards our DFT code", "charge": -1, "energy_eV": 1.41}, "HSE06": {"program": "our DFT code", "charge": -1, "energy_eV": 0.74, "by_charge_with_fermi_level_at_valence_band_top_eV": {"+1": 0.8, "0": 0.87, "−1": 1.12}}, "rev-vdW-DF2": {"program": "VASP, shifted towards our DFT code", "charge": -1, "energy_eV": 1.35}, "agreement": {"on_the_sign": "they agree", "spread_eV": 0.67, "spread_as_percent_of_the_mean_size": 57}}, "explaining_quantities": {"about": "These are for the first supercell, and the charges that came out stable, except those whose energy is only an estimate. Each functional relaxes from the last one's structure, and stops once it's predicted to gain under 8 meV more (16 in r²SCAN, after its first step), so distances may be a few hundredths of an Å off its own minimum, or still the last one's. One k-point can split bonds that should be equal, by as much as 6% for a soft centre in a narrow gap, and so a splitting of that size doesn't show a real distortion. A guest's move off its site may be false too. Orbitals are Kohn–Sham ones at the supercell's one k-point, which misses the band edges, and count from that functional's own valence-band top with no correction for the cell's charge, so they aren't transition levels. The nearest atoms needn't all be bonded.", "host_band_edges_on_r²SCAN's_structure_with_the_mean_potentials_aligned": {"r²SCAN": {"valence_band_top_eV": 0.0, "conduction_band_bottom_eV": 0.39}, "HSE06": {"valence_band_top_eV": -0.14, "conduction_band_bottom_eV": 0.62}}, "host_static_permittivity_in_r²SCAN_principal_values": [17.6, 17.6, 17.6], "r²SCAN": {"moments_and_shares": "within VASP's atomic spheres", "nearest_atoms_of_the_replaced_atom_Å": {"Ge": [2.45, 2.45, 2.46, 2.46]}, "by_charge": {"+1": {"nearest_atoms_Å": {"Ge": [2.76, 2.85, 2.99, 3.0, 3.31, 3.33, 3.45]}, "guest_off_its_site_Å": 1.24, "largest_move_of_a_host_atom_Å": 1.15, "the_cell's_moment_μB": 1, "moment_on_the_guest_μB": 0.96, "highest_filled_orbital": {"eV": -0.39, "percent_on_the_guest": 13}, "lowest_empty_orbital": {"eV": 0.32, "percent_on_the_guest": 79}}, "-1": {"nearest_atoms_Å": {"Ge": [2.79, 2.91, 2.94, 3.01, 3.18, 3.2, 3.4]}, "guest_off_its_site_Å": 1.17, "largest_move_of_a_host_atom_Å": 1.64, "the_cell's_moment_μB": 1, "moment_on_the_guest_μB": 0.97, "highest_filled_orbital": {"eV": -0.04, "percent_on_the_guest": 30}, "lowest_empty_orbital": {"eV": 0.71, "percent_on_the_guest": 77}}}}, "HSE06": {"moments_and_shares": "Hirshfeld's and Voronoi's, in our DFT code", "nearest_atoms_of_the_replaced_atom_Å": {"Ge": [2.45, 2.45, 2.46, 2.46]}, "by_charge": {"+1": {"nearest_atoms_Å": {"Ge": [2.78, 2.86, 3.01, 3.03, 3.29, 3.31, 3.41, 3.43]}, "guest_off_its_site_Å": 1.28, "largest_move_of_a_host_atom_Å": 1.14, "the_cell's_moment_μB": 1, "moment_on_the_guest_μB": 1.01, "highest_filled_orbital": {"eV": -0.48, "percent_on_the_guest": 1}, "lowest_empty_orbital": {"eV": 0.85, "percent_on_the_guest": 6}}, "0": {"nearest_atoms_Å": {"Ge": [2.8, 2.94, 2.98, 2.99, 3.23, 3.24]}, "guest_off_its_site_Å": 1.24, "largest_move_of_a_host_atom_Å": 1.42, "the_cell's_moment_μB": 2, "moment_on_the_guest_μB": 1.1, "highest_filled_orbital": {"eV": 0.11, "percent_on_the_guest": 7}, "lowest_empty_orbital": {"eV": 0.66, "percent_on_the_guest": 6}}, "-1": {"nearest_atoms_Å": {"Ge": [2.81, 2.96, 2.97, 3.01, 3.16, 3.18, 3.41]}, "guest_off_its_site_Å": 1.22, "largest_move_of_a_host_atom_Å": 1.67, "the_cell's_moment_μB": 1, "moment_on_the_guest_μB": 1.02, "highest_filled_orbital": {"eV": -0.06, "percent_on_the_guest": 5}, "lowest_empty_orbital": {"eV": 1.23, "percent_on_the_guest": 15}}}}, "DD-RSH-CAM": {"moments_and_shares": "Hirshfeld's and Voronoi's, in our DFT code", "nearest_atoms_of_the_replaced_atom_Å": {"Ge": [2.45, 2.45, 2.46, 2.46]}, "by_charge": {"+1": {"nearest_atoms_Å": {"Ge": [2.8, 2.87, 3.01, 3.03, 3.28, 3.3, 3.39, 3.41, 3.47, 3.49]}, "guest_off_its_site_Å": 1.3, "largest_move_of_a_host_atom_Å": 1.16, "the_cell's_moment_μB": 1, "moment_on_the_guest_μB": 1.02, "highest_filled_orbital": {"eV": -0.44, "percent_on_the_guest": 1}, "lowest_empty_orbital": {"eV": 0.77, "percent_on_the_guest": 6}}, "0": {"nearest_atoms_Å": {"Ge": [2.82, 2.94, 2.99, 2.99, 3.21, 3.23]}, "guest_off_its_site_Å": 1.29, "largest_move_of_a_host_atom_Å": 1.46, "the_cell's_moment_μB": 2, "moment_on_the_guest_μB": 1.1, "highest_filled_orbital": {"eV": 0.12, "percent_on_the_guest": 6}, "lowest_empty_orbital": {"eV": 0.57, "percent_on_the_guest": 6}}, "-1": {"nearest_atoms_Å": {"Ge": [2.81, 2.97, 2.98, 3.02, 3.14, 3.15, 3.41]}, "guest_off_its_site_Å": 1.26, "largest_move_of_a_host_atom_Å": 1.7, "the_cell's_moment_μB": 1, "moment_on_the_guest_μB": 1.02, "highest_filled_orbital": {"eV": -0.05, "percent_on_the_guest": 5}, "lowest_empty_orbital": {"eV": 1.09, "percent_on_the_guest": 15}}}}}, "structure": {"host": {"relaxed_in": "r²SCAN", "relaxed_by": "our DFT code", "origin_choice": 2, "cell": {"a": 5.676}, "sites": [["Ge", "8a", 0.125, 0.125, 0.125]], "starting_structure": "a measured one from the Crystallography Open Database"}, "defect_in_r²SCAN": {"supercell_vectors_Å": [[8.515, -8.515, 0.0], [8.515, 0.0, 8.515], [0.0, -8.515, 8.515]], "the_16_nearest_atoms_from_the_guest_by_charge_Å": {"+1": [["Ge", 1.93, -1.97, 0.14], ["Ge", -1.97, 1.94, 0.7], ["Ge", 1.33, 1.01, -2.47], ["Ge", -1.04, -1.37, -2.45], ["Ge", 0.14, 2.82, 1.72], ["Ge", -2.86, -0.18, 1.71], ["Ge", 3.05, -0.26, 1.58], ["Ge", 0.22, -3.09, 1.58], ["Ge", 1.55, 1.17, 2.96], ["Ge", -1.21, -1.59, 2.96], ["Ge", -2.62, 2.59, -1.52], ["Ge", 2.93, 2.57, -1.3], ["Ge", -2.61, -2.98, -1.3], ["Ge", 1.6, 4.05, 0.15], ["Ge", -4.09, -1.64, 0.15], ["Ge", 0.16, -0.2, 4.46]], "-1": [["Ge", 2.0, -1.92, 0.3], ["Ge", -0.75, -1.64, -2.29], ["Ge", 1.67, 0.81, -2.27], ["Ge", -1.85, 1.91, 1.42], ["Ge", -2.43, -0.48, 1.99], ["Ge", 0.55, 2.45, 1.99], ["Ge", -2.27, 2.31, -1.03], ["Ge", 0.57, -3.27, 1.82], ["Ge", 3.34, -0.52, 1.83], ["Ge", -0.87, -1.89, 3.27], ["Ge", 1.95, 0.91, 3.28], ["Ge", -2.29, -3.21, -1.05], ["Ge", 3.26, 2.34, -1.05], ["Ge", -3.75, -1.87, 0.42], ["Ge", 1.92, 3.8, 0.43], ["Ge", -2.3, -0.48, -3.8]]}}}, "notes": {"on all the methods": ["Charges from +2 to −4 were calculated, in a supercell of 54 atoms whose images lie 12.0 Å apart. There, at one mean-value k-point, away from Γ, VASP relaxed 93 defect structures with PBEsol, and then, with r²SCAN, the best at each charge that the defect held. A relaxation stops, often at its first step in the second functional, once it is predicted to gain under 4 meV more in the first or 8 meV in the second (16 after its first step), and that gain is counted. One that runs out of steps may have up to 50 meV left. The size correction (after Kumagai and Oba) uses a static permittivity of 17.6. Across a direct gap of only 0.35 eV that permittivity may be too large, and so the correction too small. Of the structures in PBEsol, 48 began from random distortions, at charges of +1, 0, −1 and −2, and three of these came to no usable end. Where PBEsol left other forms near the best there, the lowest few were relaxed in r²SCAN too. Last, eleven in PBEsol began from the best structure of a nearby charge. That stage found no clearly lower state that is counted. Since the first supercell's size can decide between close structures, five more of them, at charges of +1, 0 and −1, were relaxed in r²SCAN in a larger one too. No clearly lower state came of that.", "Only the nearest neighbours are listed, so longer bonds may be left out.", "Every value leaves out spin–orbit coupling, which in r²SCAN narrows the host's gap by 0.09 eV (26%).", "The host was relaxed with its symmetry kept. On a coarser k-mesh that both codes took, VASP's gap with the supercell's PAW files differs from our DFT code's in HSE06 by −0.033 eV (−4.3%), and in DD-RSH-CAM by −0.028 eV (−4.0%).", "DD-RSH-CAM's share of exact exchange comes from the electronic permittivity in r²SCAN, and wasn't made self-consistent. Fitted to the screening in the random-phase approximation on r²SCAN's bands, its inverse range is 1.20 Å⁻¹.", "On r²SCAN's lattice Ge's conduction-band bottom lies at Γ in r²SCAN, and in HSE06 the valleys at Γ and L are level to within 0.01 eV. A shallow donor's estimate takes the mass at Γ, which is much lighter, so it is too shallow.", "The search can still miss a lower structure. In 91 settled defects of a random sample, twelve further random starting structures at each charge that they held lowered the least energy at some Fermi level by over 0.1 eV in 11, in r²SCAN's first supercell. The median of those falls was 0.4 eV (17% of the gap), and the largest 1.9 eV. Counting unstable charges too, 27 of 424 states fell by over 0.1 eV. This record's values include no such further random structures.", "To scale any error here, 0.1 eV is 13% of this crystal's gap in HSE06. The tests and other runs of ours that the methods' notes cite mostly used earlier builds of the programs."], "on r²SCAN": ["Aligned by the mean electrostatic potential, HSE06's valence-band top lies 0.14 eV below r²SCAN's, and its conduction-band bottom 0.23 eV above r²SCAN's, whose gap is 0.39 eV with the supercell's settings. Unless it is said below, a deep level stays put while those edges move, so its depth changes by that edge's shift.", "With r²SCAN, VASP also relaxed the states that are stable or nearly so in a larger supercell, of 128 atoms whose images lie 16.1 Å apart, and corrected them likewise. That changed their energies by +0.92 eV at +1, +0.57 eV at 0 and +0.47 eV at −1. In that cell they and the perfect crystal were last relaxed with four k-points in place of one, which by itself changed their energies by up to 0.43 eV, except that a state with a trapped or a widely spread carrier kept one, and takes that change from a state without it. The results include those changes, while the structures and the relaxation that follows a capture are the first cell's. Any other charge takes the change of the nearest one that was repeated. Counting from the valence-band top, the first cell alone gave (+1/−1) at 0.39 eV. A still larger cell might move (+1/−1) and the formation energy by up to as much again, either way.", "The level (+1/−1) takes more than one electron at once, but there the charge 0 lies 0.04 eV higher, so near that a negative U isn't shown.", "At a charge of −1, with one unpaired electron and 96% of the atoms' spin on one Ce, it has 7 Ge at 2.79 to 3.40 Å, where Ge had 4 Ge at 2.46 Å, and lies 1.2 Å off the site, and one Ge atom has moved 1.6 Å away from the defect's site. At a charge of +1, with one unpaired electron and 94% of the atoms' spin on one Ce, it has 6 Ge at 2.76 to 3.33 Å, where Ge had 4 Ge at 2.46 Å, and lies 1.2 Å off the site, and one Ge atom has moved 1.1 Å away from the defect's site.", "The following capture's numbers are only for information, and aren't settled, since a carrier has a wide orbital, which so small a cell confines. At a charge of +1 the defect can capture an electron from the conduction-band bottom, which frees 0.55 eV. The atoms then move, by 5.2 amu^½ Å in mass-weighted distance. Any error in HSE06's gap passes into these energies. This capture is at the level (+1/0), 0.20 eV above the valence-band top and 0.55 eV below the conduction-band bottom. That isn't among the levels above, since the state at a charge of 0 misses being stable by 0.04 eV where it comes nearest. In that state, with two unpaired electrons and 67% of the atoms' spin on one Ce, it has 6 Ge at 2.81 to 3.22 Å, where Ge had 4 Ge at 2.46 Å, and lies 1.3 Å off the site, and one Ge atom has moved 1.4 Å away from the defect's site.", "Where Ce has a partly filled d or f shell, its levels are less sure, since r²SCAN misplaces such a shell. Spin–orbit coupling is left out, though it is strong in the f shell of Ce.", "With the Fermi level at the valence-band top, the formation energy is 4.48 eV at a charge of −3 and 6.34 eV at −4. By these runs those charges are never stable, and in a larger cell the defect may not keep them.", "The supercell's shape and volume were held, and the strain around this Ce reaches its images, so the formation energies may be too high or too low.", "The formation energies count from the elements at 0 K, and not from a real growth, since a compound that limits that is held out so that predictions can be checked on it. So they don't tell how readily the defect forms, and may be below zero.", "At a charge of +1 and 0 the larger supercell changed the energy by far more than is usual, so the two cells may have relaxed to different structures, and the energies and levels there are less sure. The capture's numbers may then be far off, since its energy includes that change, and its relaxation is the first cell's."], "on HSE06": ["Our DFT code then relaxed the perfect cell and eight of the defect's structures in HSE06, on the same lattice. The perfect cell's atoms hardly moved. The valence-band top is the perfect cell's highest level, moved by HSE06's step from its k-point to the true top, and the gap of 0.8 eV is HSE06's by our DFT code.", "At each structure's end our DFT code searched for a lower electronic state, with the net spin free. The atoms were held in that search, so it can miss a state that is lower only once they have moved. At a charge of +2 it found a state 0.80 eV lower, with a net moment of 0.0 μB, which isn't counted, since a carrier is in a band or a wide orbital there, which gains too much by exchange with itself in so small a cell.", "With r²SCAN, VASP also relaxed the states that are stable or nearly so in a larger supercell, of 128 atoms whose images lie 16.1 Å apart, and corrected them likewise. That changed their energies by +0.92 eV at +1, +0.57 eV at 0 and +0.47 eV at −1. In that cell they and the perfect crystal were last relaxed with four k-points in place of one, which by itself changed their energies by up to 0.43 eV, except that a state with a trapped or a widely spread carrier kept one, and takes that change from a state without it. HSE06 wasn't run in that cell, and its energies at those charges are given the same changes. A still larger cell might move a level by up to as much again, either way. Any other charge takes the change of the nearest one that was repeated.", "As the Fermi level rises through the gap, the defect's charge goes from +1 to 0, then −1. (+1/0) lies 0.07 eV above the valence-band top and 0.69 eV below the conduction-band bottom. (0/−1) lies 0.25 eV above the valence-band top and 0.51 eV below the conduction-band bottom.", "Counting from the valence-band top, the study from r²SCAN's energies, in the same gap, has (+1/−1) at 0.17 eV.", "At a charge of 0, with two unpaired electrons and 55% of the atoms' spin on one Ce, it has 6 Ge at 2.80 to 3.24 Å, where Ge had 4 Ge at 2.46 Å, and lies 1.2 Å off the site, and one Ge atom has moved 1.4 Å away from the defect's site. At a charge of +1, with one unpaired electron and 97% of the atoms' spin on one Ce, it has 6 Ge at 2.78 to 3.31 Å, where Ge had 4 Ge at 2.46 Å, and lies 1.3 Å off the site, and one Ge atom has moved 1.1 Å away from the defect's site. At a charge of −1, with one unpaired electron and 98% of the atoms' spin on one Ce, it has 7 Ge at 2.81 to 3.41 Å, where Ge had 4 Ge at 2.46 Å, and lies 1.2 Å off the site, and one Ge atom has moved 1.7 Å away from the defect's site.", "The defect's own relaxation in HSE06 gained 0.03 eV at +2, 0.03 eV at +1, 0.03 eV at 0, 0.02 eV at −1, 0.02 eV at −2, 0.01 eV at −3 and 0.02 eV at −4.", "At a charge of 0 the defect can capture an electron from the conduction-band bottom, which frees 0.51 eV. The atoms then move, by 5.2 amu^½ Å in mass-weighted distance, and give 0.27 eV to phonons, so the emission peaks at 0.23 eV. By the forces that set off that motion, the phonons' mean energy is 15 meV, and so the Huang–Rhys factor is 18. That makes the band 0.15 eV wide at half its height in the cold, and 0.28 eV at 300 K. The two states' parabolas cross 0.05 eV up, which is the classical barrier to capture without light. Any error in HSE06's gap passes into these energies. Stiff modes rule the phonons' mean energy, so the Huang–Rhys factor is a lower bound. This isn't the light of a transition within Ce's own d or f shells, which wasn't calculated. By these energies so much of what the capture frees goes to phonons that it would hardly give light, so its peak and width are only for information. This hybrid's light, as it's calculated here, wasn't checked against measurement. This capture's relaxation rests on one k-point in the first supercell, and has no usable check on more. ", "Where Ce has a partly filled d or f shell, its levels are less sure, since its starting structures and spins come from semilocal functionals, and a hybrid too can misplace such a shell. Spin–orbit coupling is left out, though it is strong in the f shell of Ce.", "The charge 0 is stable by only 0.09 eV, which is within this method's error, so it may not be stable at all. The level (+1/0) lies so near the valence-band top that the charge +1 may not be stable.", "At a charge of +1 and 0 the larger supercell changed the energy by far more than is usual, so the two cells may have relaxed to different structures, and the energies and levels there are less sure."], "on DD-RSH-CAM": ["Our DFT code then relaxed the perfect cell and eight of the defect's structures in DD-RSH-CAM, on the same lattice. The perfect cell's atoms hardly moved. The valence-band top is the perfect cell's highest level, moved by DD-RSH-CAM's step from its k-point to the true top, and the gap of 0.7 eV is DD-RSH-CAM's by our DFT code. DD-RSH-CAM's share of exact exchange falls from 100% at short range to 6% at long range, which is the inverse of the crystal's electronic permittivity, and is half way between at 0.4 Å.", "At each structure's end our DFT code searched for a lower electronic state, with the net spin free. The atoms were held in that search, so it can miss a state that is lower only once they have moved. At a charge of +2 it found a state 1.15 eV lower, with a net moment of 2.0 μB, which isn't counted, since a carrier is in a band or a wide orbital there, which gains too much by exchange with itself in so small a cell.", "With r²SCAN, VASP also relaxed the states that are stable or nearly so in a larger supercell, of 128 atoms whose images lie 16.1 Å apart, and corrected them likewise. That changed their energies by +0.92 eV at +1, +0.57 eV at 0 and +0.47 eV at −1. In that cell they and the perfect crystal were last relaxed with four k-points in place of one, which by itself changed their energies by up to 0.43 eV, except that a state with a trapped or a widely spread carrier kept one, and takes that change from a state without it. DD-RSH-CAM wasn't run in that cell, and its energies at those charges are given the same changes. A still larger cell might move a level by up to as much again, either way. Any other charge takes the change of the nearest one that was repeated.", "As the Fermi level rises through the gap, the defect's charge goes from +1 to 0, then −1. (+1/0) lies 0.02 eV above the valence-band top and 0.69 eV below the conduction-band bottom. (0/−1) lies 0.21 eV above the valence-band top and 0.50 eV below the conduction-band bottom.", "Counting from the valence-band top, the study from r²SCAN's energies, in HSE06's gap of 0.8 eV, has (+1/−1) at 0.17 eV. That puts (+1/−1) 0.59 eV below HSE06's conduction-band bottom.", "At a charge of 0, with two unpaired electrons and 55% of the atoms' spin on one Ce, it has 6 Ge at 2.82 to 3.23 Å, where Ge had 4 Ge at 2.46 Å, and lies 1.3 Å off the site, and one Ge atom has moved 1.5 Å away from the defect's site. At a charge of +1, with one unpaired electron and 98% of the atoms' spin on one Ce, it has 8 Ge at 2.80 to 3.41 Å, where Ge had 4 Ge at 2.46 Å, and lies 1.3 Å off the site, and one Ge atom has moved 1.2 Å away from the defect's site. At a charge of −1, with one unpaired electron and 98% of the atoms' spin on one Ce, it has 7 Ge at 2.81 to 3.41 Å, where Ge had 4 Ge at 2.46 Å, and lies 1.3 Å off the site, and one Ge atom has moved 1.7 Å away from the defect's site.", "The defect's own relaxation in DD-RSH-CAM gained 0.06 eV at +2, 0.05 eV at +1, 0.04 eV at 0, 0.04 eV at −1, 0.03 eV at −2, 0.03 eV at −3 and 0.04 eV at −4.", "At a charge of 0 the defect can capture an electron from the conduction-band bottom, which frees 0.50 eV. The atoms then move, by 4.9 amu^½ Å in mass-weighted distance, and give 0.25 eV to phonons, so the emission peaks at 0.25 eV. By the forces that set off that motion, the phonons' mean energy is 15 meV, and so the Huang–Rhys factor is 16. That makes the band 0.14 eV wide at half its height in the cold, and 0.27 eV at 300 K. The two states' parabolas cross 0.06 eV up, which is the classical barrier to capture without light. Any error in DD-RSH-CAM's gap passes into these energies. Stiff modes rule the phonons' mean energy, so the Huang–Rhys factor is a lower bound. This isn't the light of a transition within Ce's own d or f shells, which wasn't calculated. By these energies so much of what the capture frees goes to phonons that it would hardly give light, so its peak and width are only for information. This hybrid's light, as it's calculated here, wasn't checked against measurement. This capture's relaxation rests on one k-point in the first supercell, and has no usable check on more. ", "Where Ce has a partly filled d or f shell, its levels are less sure, since its starting structures and spins come from semilocal functionals, and a hybrid too can misplace such a shell. Spin–orbit coupling is left out, though it is strong in the f shell of Ce.", "The charge 0 is stable by only 0.10 eV, which is within this method's error, so it may not be stable at all. The level (+1/0) lies so near the valence-band top that the charge +1 may not be stable.", "At a charge of +1 and 0 the larger supercell changed the energy by far more than is usual, so the two cells may have relaxed to different structures, and the energies and levels there are less sure."]}, "run_times": ["HSE06 single point, with a search for lower states, in our DFT code, 2 runs (54 atoms): 136 to 1,242 s each on 8 vCPUs (AMD EPYC, Intel Xeon).", "HSE06 relaxation, with a search for lower states, in our DFT code, 9 runs (54 atoms): 59 to 3,542 s each on 8 vCPUs (AMD EPYC, Intel Xeon).", "HSE06 band edges of the host in our DFT code (2 atoms): 6 s on 16 vCPUs (AMD EPYC).", "DD-RSH-CAM single point, with a search for lower states, in our DFT code, 2 runs (54 atoms): 165 to 2,145 s each on 8 vCPUs (AMD EPYC, Intel Xeon).", "DD-RSH-CAM relaxation, with a search for lower states, in our DFT code, 9 runs (54 atoms): 87 to 11,604 s each on 8 vCPUs (AMD EPYC, Intel Xeon).", "DD-RSH-CAM band edges of the host in our DFT code (2 atoms): 5 s on 16 vCPUs (AMD EPYC).", "HSE06 single point of a reference in our DFT code, 2 runs (1 to 2 atoms): 15 to 16 s each on 8 vCPUs (AMD EPYC).", "r²SCAN single point, with a search for lower states, in our DFT code, 3 runs (54 atoms): 27 to 243 s each on 8 vCPUs (AMD EPYC, Intel Xeon).", "r²SCAN single point of a reference in our DFT code, 2 runs (1 to 2 atoms): 4 to 9 s each on 8 vCPUs (AMD EPYC, Intel Xeon)."]}